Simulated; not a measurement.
{"formula": "AgCrSe2", "space_group": "R-3m", "property": "orbital make-up of the electronic states", "method": {"name": "r²SCAN, with Löwdin's projections of the states", "program": "our DFT code", "known_error": "In our tests on 61 crystals, our DFT code and VASP agreed within 0.05 eV on a centre and 1 point on a share nine times in ten, but another choice of orbitals often changes a share by 10 to 60% of itself, and typically moves a centre by 0.1 eV, or by 0.3 for an early metal's d and 0.7 for a metal's p."}, "notes": ["Our DFT code projects the states on free atoms' orbitals, made orthogonal by Löwdin's method, and our own script averages over energy, so counts and shares are approximate.", "A shell's centre is the mean energy of the middle 80% of its filled states, over all its element's atoms, and its marks are the means around their 10% and 90% points. Its count includes its share of the bonds, so a formally empty shell has one too.", "Energies are from the valence-band top, and states are counted down to −12 eV, or −17 for Cr 3d and Se 4p. A shell may have gaps between its marks, so its centre is a mean and needn't be a level. Weight in a distant band can pull a mark far out, and the centre too.", "The shares of the highest filled and the lowest empty state are means over any states that are degenerate with them. Those within 0.3 eV can differ, since a flatter band nearby can outweigh that state.", "The rest of the states lies in shells that aren't named, such as most elements' outer s, or in no orbital, as between the atoms. Most metals' empty p shells aren't projected on, so their neighbours' counts and shares take in part of that weight.", "These states are calculated without spin–orbit coupling, which would split Se 4p.", "The remaining notes are on the crystal's structure and ground state.", "The crystal lies 33 meV per atom above another structure of this formula, a measured one (COD 9012117) in space group R3m.", "r²SCAN can choose the wrong magnetic order, or give one to a crystal that really has none."], "caution": "The crystal's structure or ground state is in some doubt; see the notes after the results.", "structure": {"cell": {"a": 3.72, "c": 19.918}, "sites": [["Ag", "3a", 0, 0, 0], ["Cr", "3b", 0, 0, 0.5], ["Se", "6c", 0, 0, 0.2372]], "relaxed_in": "r²SCAN", "starting_structure": "a calculated one from the Alexandria database"}, "values": {"filled_shells": {"Ag 4d": {"electrons_per_atom": 9.9, "centre_eV": -3.73, "lower_mark_eV": -4.7, "upper_mark_eV": -2.2}, "Cr 3d": {"electrons_per_atom": 4.7, "centre_eV": -2.33, "lower_mark_eV": -5.0, "upper_mark_eV": -1.1}, "Se 4p": {"electrons_per_atom": 4.7, "centre_eV": -3.21, "lower_mark_eV": -5.3, "upper_mark_eV": -1.0}}, "shares_within_0.3_eV_of_the_valence_band_top_percent": {"Se 4p": 84, "Ag 4d": 8, "Cr 3d": 6, "the rest": 2}, "shares_within_0.3_eV_of_the_conduction_band_bottom_percent": {"Cr 3d": 53, "Se 4p": 21, "Ag 4d": 1, "the rest": 24}, "shares_of_the_highest_filled_state_percent": {"Se 4p": 89, "Ag 4d": 10, "the rest": 2}, "shares_of_the_lowest_empty_state_percent": {"Cr 3d": 57, "Se 4p": 17, "the rest": 26}}, "ground_state": {"method": "r²SCAN", "program": "our DFT code", "energy_above_hull_meV_per_atom": 33, "magnetic_order": "antiferromagnetic"}, "notes_on_the_results": {"notes": ["The remaining notes are on the crystal's structure and ground state.", "Without a U, the gap in r²SCAN of a compound with moments on an open d shell can be several times too narrow."]}, "run_times": {"this_property": ["Our DFT code, r²SCAN single point with density of states (8 atoms, 9×9×9 k-mesh, 17×17×17 k-mesh for the density of states, spin-polarised): 36 s on 16 vCPUs (AMD EPYC)."]}}